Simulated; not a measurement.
{"formula": "Ni7Pt5", "space_group": "C2/m", "property": "magnetic ground state among collinear orders", "method": {"name": "r²SCAN", "program": "dft", "known_error": "On metals of V to Ni other than oxides and halides in our tests, it told rightly whether a magnet has a net moment or is an antiferromagnet in 82 of 96, made strong magnets' net moments 14% too large on average, and gave moments to 13 of 22 that have no magnetic order. Its competing phases and elements may have used any of our builds. Put on one zero, their energies agreed within 0.13 meV per atom in nine of ten, but about one magnetic run in fifty ended in another state."}, "notes": ["The moments are spins alone, and a site's is that within a sphere whose radius is about 0.4 of its atom's shortest bond.", "A label such as Ni1 counts that element's sites, in the structure's order.", "The values with spin–orbit coupling rest on a further run, with no atom moved and the spins started along c. All the others leave it out.", "Moments that are too large can reverse the polarisation's sign, as they do in iron.", "Another structure of this formula, one from Alexandria in space group P2, lies 14 meV per atom below the crystal.", "In our tests r²SCAN made most magnetic metals' net moments too large, a few by over half. A weak moment can be several times too large, and even a large one may not be real."], "caution": "Some of these results are doubtful; see the notes after them.", "values": {"magnetic_order": "ferromagnetic", "kind_of_order_is_decided_in_this_method": true, "net_moment_μB_per_formula_unit": 7.48, "magnetisation_T": 0.57, "site_moments_μB": {"Ni1": 0.91, "Ni2": 1.01, "Ni3": 0.9, "Pt1": 0.25, "Pt2": 0.29, "Pt3": 0.34}, "spin_polarisation_at_fermi_level_percent": -66, "with_spin_orbit": {"sizes_of_spin_moments_μB": {"Ni": {"from": 0.87, "to": 0.99}, "Pt": 0.28}, "net_spin_moment_μB_per_formula_unit": 7.19}, "without_it_on_the_same_k_points": {"sizes_of_spin_moments_μB": {"Ni": {"from": 0.89, "to": 1.01}, "Pt": {"from": 0.22, "to": 0.33}}, "net_spin_moment_μB_per_formula_unit": 7.3}, "list_of_orders": [{"order": "parallel spins", "energy_meV_per_magnetic_atom": 0}, {"order": "spins opposed in none of the Ni2–Ni2 pairs at 2.46 Å, none of the Ni2–Ni3 pairs at 2.55 Å, 1/4 of the Ni1–Ni2 pairs at 2.59 Å and none of the Ni3–Ni3 pairs at 2.60 Å", "energy_meV_per_magnetic_atom": 26}, {"order": "spins opposed in none of the Ni2–Ni2 pairs at 2.46 Å, none of the Ni2–Ni3 pairs at 2.55 Å, none of the Ni1–Ni2 pairs at 2.59 Å and all of the Ni3–Ni3 pairs at 2.60 Å", "energy_meV_per_magnetic_atom": 66}, {"order": "spins opposed in all of the Ni2–Ni2 pairs at 2.46 Å, none of the Ni2–Ni3 pairs at 2.55 Å, none of the Ni1–Ni2 pairs at 2.59 Å and all of the Ni3–Ni3 pairs at 2.60 Å", "energy_meV_per_magnetic_atom": 93}]}, "structure": {"cell": {"a": 7.458, "b": 7.513, "c": 5.815, "beta": 109.09}, "sites": [["Ni", "2a", 0, 0, 0], ["Ni", "4i", 0.155, 0, 0.6629], ["Ni", "8j", 0.0813, 0.2458, 0.3386], ["Pt", "2b", 0, 0.5, 0], ["Pt", "4e", 0.25, 0.25, 0], ["Pt", "4i", 0.3213, 0, 0.3475]], "relaxed_in": "r²SCAN", "starting_structure": "a calculated one from the Alexandria database"}, "ground_state": {"method": "r²SCAN", "program": "dft", "energy_above_hull_meV_per_atom": 38}, "notes_on_the_results": {"notes": ["By their coarse meshes of k-points, the list's energies can be several meV off.", "The polarisation is averaged over about 0.1 eV, and is negative since it favours the minority spin.", "This is the lowest state found from 22 collinear starts. The list's distances and energies, per Ni, are from rougher runs with fewer k-points, on the structure relaxed from parallel spins. With the two compared states relaxed and with the full k-points, the best other state of short period (spins opposed in none of the Ni2–Ni2 pairs at 2.46 Å, none of Ni2–Ni3 at 2.55 Å, none of Ni1–Ni2 at 2.59 Å and all of Ni3–Ni3 at 2.60 Å) lies 63 meV per Ni higher. An order that turns over less often, as with two layers up and two down, or unevenly, as with one spin in four, lies closer to parallel spins, at +24 meV per Ni with the full k-points, but isn't counted as the best other state. The list leaves out further states, from +89 up."]}}